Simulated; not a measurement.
{"formula": "MgHfIr2", "space_group": "Fm-3m", "property": "relaxed structure and formation energy", "method": {"name": "r²SCAN", "program": "our DFT code", "known_error": "On alloys and other crystals with few anions or none in our tests, it missed measured formation enthalpies by 0.05 eV per atom and volumes by 1.5% on average. Its competing phases and elements may have used one too. Put on one zero, their energies agreed within 0.13 meV per atom in nine of ten, but about one magnetic run in fifty ended in another state."}, "notes": ["A learned potential took the relaxation's first steps, and DFT finished it. No distortion of lower symmetry was looked for, except any that an order of spins or orbitals brings, so the crystal may be unstable against one.", "The values with spin–orbit coupling rest on a further run, with no atom moved. All the others leave it out. In our tests on six compounds, our DFT code and VASP differed by 0.01 eV per atom on average in the coupling's effect on the formation energy.", "The hull is built from a list of measured and predicted phases of these elements, in the same method. Most of those were relaxed by a learned potential and then loosely by DFT, which in a few left the potential's cell as it was.", "In our tests the cohesive energies of 22 transition metals missed by 0.4 eV per atom on average, and a compound carries its elements' errors in proportion.", "The states at the Fermi level are averaged over about 0.1 eV.", "The formation energy is relative to hcp Mg, hcp Hf and fcc Ir.", "Our list of phases has no other structure of this formula, so none was compared.", "The relaxed crystal is itself among the listed phases, one from the Materials Project."], "values": {"formation_energy_eV_per_atom": -0.908, "energy_above_hull_meV_per_atom": 0, "cohesive_energy_eV_per_atom": 6.49, "band_gap_eV": 0.0, "states_at_fermi_level_per_eV_per_atom": 0.05, "unenhanced_sommerfeld_coefficient_mJ_per_K2_per_mol_of_atoms": 0.12, "density_g_per_cm3": 15.25, "volume_Å3_per_atom": 15.98, "magnetic_order": "none", "formation_energy_with_spin_orbit_eV_per_atom": -0.898, "band_gap_with_spin_orbit_eV": 0.0, "states_at_fermi_level_with_spin_orbit_per_eV_per_atom": 0.05, "dimensions_of_bonding": 3, "is_polar": false, "nearest_neighbours_Å": {"Hf–Ir": 2.75, "Mg–Ir": 2.75}, "neighbours": {"Mg": "8 Ir at 2.75 Å and 6 Hf at 3.17 Å", "Hf": "8 Ir at 2.75 Å and 6 Mg at 3.17 Å", "Ir": "4 Mg at 2.75 Å, 4 Hf at 2.75 Å and 6 Ir at 3.17 Å"}, "lowest_mixture_of_other_formulas": [{"formula": "Mg2HfIr3", "space_group": "Cmmm", "share_of_atoms": 0.75, "formation_energy_eV_per_atom": -0.743, "structure_is_from": "Alexandria"}, {"formula": "HfIr", "space_group": "Cmcm", "share_of_atoms": 0.25, "formation_energy_eV_per_atom": -1.053, "structure_is_by_analogy": true}], "energy_above_that_mixture_meV_per_atom": -87}, "structure": {"cell": {"a": 6.347}, "sites": [["Mg", "4a", 0, 0, 0], ["Hf", "4b", 0.5, 0.5, 0.5], ["Ir", "8c", 0.25, 0.25, 0.25]], "relaxed_in": "r²SCAN", "before_relaxation": {"source": "a calculated one from the Materials Project", "space_group": "Fm-3m", "cell": {"a": 6.34}, "sites": [["Mg", "4a", 0, 0, 0], ["Hf", "4b", 0.5, 0.5, 0.5], ["Ir", "8c", 0.25, 0.25, 0.25]]}}, "notes_on_the_results": {"notes": ["No lower state came from starting with parallel spins.", "It has no gap, as the valence and conduction bands overlap, by at least 0.22 eV.", "With spin–orbit coupling it has no gap, as the valence and conduction bands overlap by at least 0.08 eV. Without it there is none, as they overlap by at least 0.22 eV. The two overlaps come from different k-points, so a change in them needn't all be the coupling's."]}, "run_times": {"relaxation_and_ground_state": ["The learned potential PET-MAD, first guess at the structure, which DFT may not use (4 atoms): 10 s on 4 vCPUs (Intel Xeon).", "Our DFT code, r²SCAN single point, 4 runs (4 atoms): from 4 s (8×8×8 k-mesh, light settings) to 7 s (8×8×8 k-mesh, spin-polarised, light settings) on 4 vCPUs (AMD EPYC), summing to 25 s.", "Our DFT code, r²SCAN relaxation, 2 runs (4 atoms): 7 s (9×9×9 k-mesh, 4 steps) and 12 s (15×15×15 k-mesh, 2 steps) on 4 vCPUs (AMD EPYC).", "Our DFT code, r²SCAN single point with band energies, 4 runs (4 atoms, 9×9×9 k-mesh): from 5 s (bands at 17 k-points) to 9 s (bands at 377 k-points) on 4 vCPUs (AMD EPYC), summing to 29 s.", "Our DFT code, r²SCAN single point with density of states (4 atoms, 13×13×13 k-mesh): 10 s on 4 vCPUs (AMD EPYC).", "Our DFT code, r²SCAN+SOC single point with density of states (4 atoms, 13×13×13 k-mesh): 8 s on 16 vCPUs (AMD EPYC).", "Our DFT code, r²SCAN+SOC single point with band energies (4 atoms, 13×13×13 k-mesh, bands at 7 k-points): 19 s on 4 vCPUs (AMD EPYC).", "Together these used 9.6 vCPU-minutes."]}}